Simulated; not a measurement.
{"formula": "Cs2Rb3TlI6", "space_group": "C2/m", "property": "relaxed structure and formation energy", "method": {"name": "r²SCAN+rVV10", "program": "our DFT code"}, "notes": ["A learned potential took the relaxation's first steps, and DFT finished it. No distortion of lower symmetry was looked for, except any that an order of spins or orbitals brings, so the crystal may be unstable against one.", "The values with spin–orbit coupling rest on a further run, with no atom moved. All the others leave it out. In our tests on six compounds, our DFT code and VASP differed by 0.01 eV per atom on average in the coupling's effect on the formation energy.", "The hull is built from a list of measured and predicted phases of these elements, in the same method. Most of those were relaxed by a learned potential and then loosely by DFT, which in a few left the potential's cell as it was.", "Without spin–orbit coupling, which lowers free atoms of Tl, Pb, Bi and Po, the cohesive energy is too high.", "A label such as Rb1 counts that element's sites, in the structure's order.", "The formation energy is relative to bcc Cs, bcc Rb, hcp Tl and solid I₂.", "Our list of phases has no other structure of this formula, so none was compared.", "Without spin–orbit coupling, the gap in r²SCAN+rVV10 of a halide of Tl or Pb is typically about 10% too narrow.", "With spin–orbit coupling a gap in r²SCAN+rVV10 is usually too narrow, so it needn't be nearer the real one than the gap without."], "values": {"formation_energy_eV_per_atom": -1.549, "energy_above_hull_meV_per_atom": 27, "cohesive_energy_eV_per_atom": 2.81, "band_gap_eV": 3.94, "gap_is_direct": false, "least_direct_gap_eV": 3.95, "density_g_per_cm3": 4.11, "volume_Å3_per_atom": 50.07, "magnetic_order": "none", "formation_energy_with_spin_orbit_eV_per_atom": -1.523, "band_gap_with_spin_orbit_eV": 3.49, "least_direct_gap_with_spin_orbit_eV": 3.49, "dimensions_of_bonding": 3, "is_polar": false, "nearest_neighbours_Å": {"Tl–I": 3.59, "Rb–I": 3.6, "Cs–I": 3.74}, "neighbours": {"Cs": "6 I at 3.74 to 3.80 Å [CsI₆ octahedron]", "Rb1": "6 I (2 at 3.62 and 4 at 3.76 Å) [RbI₆ octahedron]", "Rb2": "6 I (2 at 3.60, 3 at 3.62 and 1 at 3.73 Å) [RbI₆ octahedron]", "Tl": "6 I (2 at 3.59 and 4 at 3.61 Å) [TlI₆ octahedron, angles 87 to 93°]", "I1": "1 Tl at 3.59 Å, 3 Rb (2 at 3.60 and 1 at 3.73 Å) and 2 Cs at 3.75 Å", "I2": "3 Rb at 3.62 Å and 3 Cs (2 at 3.78 and 1 at 3.80 Å)", "I3": "2 Tl at 3.61 Å, 3 Rb (1 at 3.62 and 2 at 3.76 Å) and 1 Cs at 3.74 Å"}, "lowest_mixture_of_other_formulas": [{"formula": "RbI", "space_group": "Fm-3m", "share_of_atoms": 0.5, "formation_energy_eV_per_atom": -1.71, "structure_is_from": "the Materials Project"}, {"formula": "CsI", "space_group": "Pm-3m", "share_of_atoms": 0.333, "formation_energy_eV_per_atom": -1.802, "structure_is_from": "the Materials Project"}, {"formula": "TlI", "space_group": "Cmcm", "share_of_atoms": 0.167, "formation_energy_eV_per_atom": -0.724, "structure_is_from": "the Materials Project"}], "energy_above_that_mixture_meV_per_atom": 27}, "structure": {"cell": {"a": 22.73, "b": 5.2, "c": 10.459, "beta": 103.56}, "sites": [["Cs", "4i", 0.3356, 0, 0.1693], ["Rb", "2a", 0, 0, 0], ["Rb", "4i", 0.3311, 0, 0.6635], ["Tl", "2c", 0, 0, 0.5], ["I", "4i", 0.1622, 0, 0.5707], ["I", "4i", 0.1638, 0, 0.0931], ["I", "4i", 0.495, 0, 0.7373]], "relaxed_in": "r²SCAN+rVV10", "before_relaxation": {"source": "a calculated one from the Alexandria database", "space_group": "C2/m", "cell": {"a": 23.244, "b": 5.325, "c": 10.695, "beta": 103.38}, "sites": [["Cs", "4i", 0.3351, 0, 0.1701], ["Rb", "2a", 0, 0, 0], ["Rb", "4i", 0.3326, 0, 0.6645], ["Tl", "2c", 0, 0, 0.5], ["I", "4i", 0.1623, 0, 0.5711], ["I", "4i", 0.1636, 0, 0.0912], ["I", "4i", 0.4962, 0, 0.7371]]}}, "notes_on_the_results": {"notes": ["Through its 6 I, Tl shares edges with 2 Tl. That count leaves out Cs and Rb.", "No moments survive from a start with parallel spins.", "The band gap is indirect, from a point near k = (1, 0.14, −0.5) to the zone-boundary point k = (0, 0, 0.5). The least direct gap lies at the zone-boundary point k = (1, 0, −0.5). Here k is in the reciprocal axes of the conventional cell."], "on_the_method": {"known_error": "On compounds with a large volume per atom in our tests, it missed measured formation enthalpies by 0.06 eV per atom and volumes by 1.7% on average. Its competing phases and elements may have used any of our builds. Put on one zero, their energies agreed within 0.13 meV per atom in nine of ten, but about one magnetic run in fifty ended in another state."}}, "run_times": {"relaxation_and_ground_state": ["The learned potential PET-MAD, first guess at the structure, which DFT may not use (12 atoms): 11 s on 4 vCPUs (AMD EPYC).", "Our DFT code, r²SCAN+rVV10 single point (12 atoms, 25 k-points, spin-polarised): 10 s on 16 vCPUs (Intel Xeon).", "Our DFT code, r²SCAN+rVV10 single point (12 atoms, 15 k-points): 17 s on 4 vCPUs (Intel Xeon).", "Our DFT code, r²SCAN+rVV10 relaxation, 2 runs (12 atoms): 7 s (80 k-points, 2 steps) and 18 s (25 k-points, 6 steps) on 16 vCPUs.", "Our DFT code, r²SCAN+rVV10 single point with band energies, 2 runs (12 atoms, 25 k-points): 6 s (bands at 30 k-points) and 19 s (bands at 50 k-points) on 16 vCPUs.", "Our DFT code, r²SCAN+rVV10+SOC single point with band energies, 2 runs (12 atoms, 15 k-points): 20 s (with a search for the band edges over many further k-points) and 33 s (bands at 12 k-points) on 16 vCPUs.", "Together these used 32 vCPU-minutes."]}}